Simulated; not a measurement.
{"material": "amorphous SiO₂/largely crystalline HfO₂ with an oxide layer of Al, at 10.9×10¹⁴ cations/cm²", "family": "thinner and thicker dipole layers between amorphous silica and largely crystalline hafnia", "design": {"dopant": "Al", "codopant": null, "share": 50, "cations": 12}, "added_cations_1e14_per_cm2": {"Al": 10.88}, "method": "Learned potentials made this structure. NEP89 quenched the two films, and PET-MAD relaxed them, and then, with every mass set to 25 u, melted the middle of the stack at 5000 K, held it at 3200 K for 4.5 ps, cooled it to 1400 K in 9 ps and then to 100 K, and relaxed it. r²SCAN at 500 eV (PAW, Γ point, dipole correction) then relaxed it for up to 12 steps, towards 0.12 eV/Å. Atoms tagged 0 stayed where the potentials put them, and those tagged 2 moved as one body. The undoped stacks' and crystalline oxides' values were calculated beforehand in the DFT code, with the same PAW files. A threshold shift is the vacuum step of a blank, which is the same stack with a layer of HfO₂, less this stack's. The blank's layer has as many cations as this one. What HSE06 adds to the blank is taken from a blank with eight. No cell was tested for whether bonds still join the silica to the hafnia.", "check_against_measurements": "At this dose the method failed its check. With La, Al and Y, mean shifts from the blank were 0.37 V off, where predicting no shift gives 0.29, though the three came out in the measured order. From the stack with no layer, which wasn't the check's zero, they were 0.20 V off. The measured values were interpolated or scaled from other doses, and the other elements and quantities are unchecked at this one. Measured with Al alone, in other stacks: +40 mV for each 10¹⁴/cm² (Suarez-Segovia et al., IEEE Electron Device Letters), and +0.12 V for 0.56 nm of its oxide (Zheng et al., IEEE Transactions on Electron Devices, 2022).", "limits": "There is no silicon channel, gate metal or fixed charge, and the layer was put at the interface by hand. The potentials have no explicit long-range electrostatics. PET-MAD's energies favour large dipoles more than r²SCAN's do, so it probably exaggerates differences between layers. The slab's free faces can set its gap. The melt's height is fixed by an assumed volume for each oxide, which the added thickness mostly repeats.", "note": "This is one small glass. Its step scatters from glass to glass by 0.6 to 1.2 V, depending on the layer, so only the mean of many is a prediction. A state's shares are as the DFT code divides it among the atoms, and another division would give other shares.", "zero_of_the_shifts": "The blank only adds HfO₂ to HfO₂, which should shift nothing, yet its vacuum step lies 0.41 ± 0.05 V from that of the stack with no layer, for an unknown cause. So the zero of these shifts is unsure by about that much, and those from the blank were mostly more negative than the measured ones.", "threshold_shift_of_all_cells_V": {"mean": 0.295, "standard_error": 0.088, "cells": 125, "mean_from_the_stack_with_no_layer": 0.718}, "r2SCAN": {"vacuum_step_hafnia_less_silica_eV": -1.631, "slab_gap_eV": 4.118, "highest_filled_state_shares": {"O": 0.94, "Si": 0.0, "Hf": 0.03, "Al": 0.02}, "lowest_empty_state_shares": {"O": 0.39, "Si": 0.0, "Hf": 0.61, "Al": 0.0}, "threshold_shift_V": -0.246, "largest_force_left_eV_per_angstrom": 0.111, "dopants": {"Al": {"effective_coordination_number": 4.07, "oxygen_bond_angstrom": 1.78, "share_of_its_oxygens_on_Si": 0.29, "share_of_its_oxygens_on_Hf": 0.59}}, "Si_O_Si_bridges": 43, "oxygens_on_one_Si": 10, "O_O_bonds": 0}, "structure_from_the_learned_potentials": {"cell_angstrom": [10.5, 10.5, 30.0], "elements": "O O O O O O Si O O O O Si O Si O O O O O O Si Si O O O Si O O Si Si O O Si O O O Si Si O O O Si O Si O Si O O O O O Si Si Si O O Si Si O Si O Si O Si O O O Si O O O Si O O O Hf O O O Hf Hf Hf O O O Hf Hf O O O O O O O O O O O Hf O O Hf O Hf O Hf O O Hf Hf O O Hf O O Hf Hf Hf O O O O O Hf Hf Hf O O O O O O Hf O O O Hf Hf O O Hf Hf O O O O O Al Al Al O O O Al Al Al O Al O Al Al Al O O Al O O O O O O O Al O", "tags": "100011010110110101000100011010111101001101001011100110001101101100100010121122221211212212122221111112212112212121122112222121111212211211122212111111111111111111111111111111", "positions_angstrom": [[1.097, 5.447, 13.622], [0.661, 9.747, 8.465], [6.392, 0.08, 6.2], [7.056, 6.276, 8.089], [10.319, 9.041, 17.013], [7.107, 8.177, 10.901], [3.548, 4.322, 8.711], [8.611, 2.313, 14.564], [1.014, 5.761, 5.842], [2.853, 7.106, 14.985], [8.12, 7.196, 13.166], [2.032, 4.522, 6.141], [3.371, 6.085, 12.506], [6.392, 9.428, 10.201], [0.21, 8.219, 6.347], [8.728, 2.106, 9.773], [8.786, 9.761, 7.189], [3.596, 5.325, 9.97], [6.623, 9.384, 8.614], [3.448, 2.837, 9.359], [7.683, 5.137, 9.02], [3.285, 9.929, 10.737], [4.848, 4.446, 7.742], [6.923, 8.059, 6.264], [3.56, 4.6, 5.489], [10.149, 6.487, 9.83], [6.17, 6.014, 11.879], [0.083, 6.417, 8.253], [0.448, 9.362, 10.026], [8.781, 2.547, 8.214], [7.185, 10.257, 14.529], [2.172, 3.916, 11.776], [0.441, 10.07, 15.89], [5.677, 8.267, 13.15], [0.452, 0.403, 6.086], [10.09, 3.681, 12.41], [10.4, 6.648, 6.643], [6.131, 1.59, 6.767], [0.581, 5.723, 10.92], [7.379, 3.729, 12.494], [1.228, 3.154, 5.692], [0.803, 4.698, 12.15], [7.602, 1.926, 7.326], [0.953, 1.858, 6.653], [10.065, 8.035, 10.202], [5.069, 4.354, 6.135], [8.706, 5.818, 10.058], [4.807, 9.379, 10.52], [6.653, 4.3, 9.958], [2.431, 1.623, 7.262], [10.278, 2.245, 7.707], [8.744, 3.215, 13.175], [8.686, 0.918, 10.869], [3.51, 1.493, 8.454], [5.62, 2.829, 5.815], [5.017, 1.381, 7.92], [6.774, 7.455, 12.311], [6.309, 4.471, 11.54], [8.871, 6.285, 6.157], [3.519, 4.793, 11.508], [10.022, 0.012, 10.723], [7.275, 6.494, 6.498], [0.023, 6.356, 16.206], [2.66, 5.92, 13.958], [2.263, 4.556, 7.753], [8.531, 4.134, 8.082], [7.227, 0.225, 10.75], [10.399, 9.663, 7.019], [6.222, 5.468, 5.743], [3.064, 0.186, 9.264], [1.901, 9.031, 10.666], [7.186, 9.444, 7.079], [4.058, 6.599, 20.681], [4.034, 10.268, 24.499], [6.457, 9.66, 19.622], [5.733, 8.017, 20.374], [9.27, 2.622, 22.497], [7.53, 7.828, 24.453], [7.536, 10.271, 24.502], [5.782, 3.869, 24.081], [5.917, 2.68, 20.318], [7.533, 1.211, 22.976], [4.114, 10.097, 17.455], [9.002, 1.162, 18.915], [4.032, 2.576, 24.448], [3.971, 0.248, 19.345], [4.036, 6.456, 22.976], [9.283, 0.092, 22.688], [5.989, 6.948, 18.587], [4.031, 5.019, 24.507], [5.756, 3.07, 15.329], [2.276, 2.615, 22.496], [0.537, 5.015, 24.511], [9.278, 7.869, 22.496], [5.785, 0.093, 22.684], [7.955, 7.22, 16.144], [7.583, 6.91, 20.811], [0.444, 1.194, 20.887], [2.005, 2.857, 20.33], [1.594, 9.272, 19.349], [0.446, 3.924, 20.95], [5.786, 9.121, 24.074], [5.779, 2.619, 22.493], [7.508, 5.542, 19.108], [7.532, 5.02, 24.511], [9.5, 2.716, 20.383], [3.396, 4.528, 14.564], [0.527, 2.573, 24.452], [9.28, 3.87, 24.086], [7.627, 3.222, 16.177], [5.785, 5.34, 22.692], [2.82, 4.272, 19.255], [7.533, 6.459, 22.981], [5.322, 1.662, 18.691], [9.07, 6.874, 18.744], [2.287, 9.118, 24.074], [0.537, 6.453, 22.979], [5.116, 1.286, 16.493], [4.657, 5.55, 16.808], [2.292, 7.865, 22.489], [7.526, 2.577, 24.454], [4.04, 7.826, 24.447], [9.285, 5.343, 22.699], [4.115, 5.579, 18.736], [4.033, 1.207, 22.974], [3.392, 8.387, 16.475], [3.054, 7.347, 18.247], [4.001, 9.129, 20.546], [0.46, 2.668, 18.844], [0.542, 7.824, 24.446], [0.504, 6.995, 20.803], [2.285, 5.337, 22.689], [9.284, 9.122, 24.079], [7.48, 1.367, 20.875], [3.23, 10.47, 12.244], [0.535, 10.264, 24.505], [2.306, 7.793, 20.31], [0.372, 0.28, 18.991], [7.153, 4.944, 17.266], [2.281, 0.089, 22.685], [0.532, 1.205, 22.978], [2.283, 3.869, 24.082], [4.098, 1.744, 20.882], [5.786, 7.868, 22.489], [3.58, 2.462, 16.541], [7.887, 3.833, 20.05], [6.287, 5.749, 14.9], [6.233, 6.638, 16.592], [10.314, 4.785, 15.642], [0.364, 2.657, 17.127], [8.74, 1.492, 12.421], [5.338, 8.143, 15.988], [8.879, 4.701, 14.49], [8.587, 0.566, 14.068], [7.965, 0.023, 19.752], [5.002, 4.635, 15.33], [10.055, 10.344, 14.603], [5.815, 9.244, 14.55], [7.097, 1.557, 16.894], [2.618, 2.983, 15.196], [9.358, 7.677, 20.458], [2.965, 0.219, 13.946], [0.542, 0.912, 16.883], [9.47, 3.676, 16.879], [7.961, 6.265, 14.588], [4.487, 10.431, 14.87], [1.158, 3.64, 15.881], [4.823, 3.878, 11.831], [9.303, 9.377, 19.961], [5.598, 4.537, 19.658], [2.262, 1.742, 14.126], [2.3, 1.192, 19.094], [9.507, 7.432, 17.062], [1.987, 9.667, 15.412]]}, "structure_after_r2SCAN": {"cell_angstrom": [10.5, 10.5, 30.0], "elements": "O O O O O O Si O O O O Si O Si O O O O O O Si Si O O O Si O O Si Si O O Si O O O Si Si O O O Si O Si O Si O O O O O Si Si Si O O Si Si O Si O Si O Si O O O Si O O O Si O O O Hf O O O Hf Hf Hf O O O Hf Hf O O O O O O O O O O O Hf O O Hf O Hf O Hf O O Hf Hf O O Hf O O Hf Hf Hf O O O O O Hf Hf Hf O O O O O O Hf O O O Hf Hf O O Hf Hf O O O O O Al Al Al O O O Al Al Al O Al O Al Al Al O O Al O O O O O O O Al O", "tags": "100011010110110101000100011010111101001101001011100110001101101100100010121122221211212212122221111112212112212121122112222121111212211211122212111111111111111111111111111111", "positions_angstrom": [[1.167, 5.55, 13.59], [0.661, 9.747, 8.465], [6.392, 0.08, 6.2], [7.056, 6.276, 8.089], [10.464, 9.229, 16.877], [7.143, 8.153, 10.799], [3.548, 4.322, 8.711], [8.761, 2.43, 14.503], [1.014, 5.761, 5.842], [2.93, 7.276, 14.895], [8.26, 7.314, 13.062], [2.032, 4.522, 6.141], [3.4, 6.223, 12.414], [6.393, 9.426, 10.191], [0.21, 8.219, 6.347], [8.713, 2.103, 9.764], [8.786, 9.761, 7.189], [3.634, 5.354, 9.942], [6.623, 9.384, 8.614], [3.448, 2.837, 9.359], [7.683, 5.137, 9.02], [3.291, 9.924, 10.716], [4.848, 4.446, 7.742], [6.923, 8.059, 6.264], [3.56, 4.6, 5.489], [10.146, 6.498, 9.818], [6.246, 6.064, 11.916], [0.083, 6.417, 8.253], [0.446, 9.36, 10.023], [8.781, 2.547, 8.214], [7.304, 10.39, 14.517], [2.245, 3.992, 11.782], [0.576, 10.253, 15.753], [5.821, 8.401, 13.074], [0.452, 0.403, 6.086], [10.188, 3.726, 12.36], [10.4, 6.648, 6.643], [6.131, 1.59, 6.767], [0.631, 5.761, 10.876], [7.452, 3.776, 12.439], [1.228, 3.154, 5.692], [0.875, 4.773, 12.12], [7.602, 1.926, 7.326], [0.953, 1.858, 6.653], [10.051, 8.042, 10.198], [5.069, 4.354, 6.135], [8.719, 5.801, 10.064], [4.812, 9.361, 10.509], [6.635, 4.33, 9.953], [2.431, 1.623, 7.262], [10.278, 2.245, 7.707], [8.827, 3.285, 13.093], [8.686, 0.917, 10.853], [3.51, 1.493, 8.454], [5.62, 2.829, 5.815], [5.017, 1.381, 7.92], [6.878, 7.517, 12.258], [6.351, 4.528, 11.538], [8.871, 6.285, 6.157], [3.576, 4.879, 11.492], [10.021, 0.013, 10.715], [7.275, 6.494, 6.498], [0.096, 6.544, 16.03], [2.739, 6.075, 13.89], [2.263, 4.556, 7.753], [8.531, 4.134, 8.082], [7.23, 0.214, 10.774], [10.399, 9.663, 7.019], [6.222, 5.468, 5.743], [3.064, 0.186, 9.264], [1.901, 9.031, 10.662], [7.186, 9.444, 7.079], [4.207, 6.818, 20.524], [4.181, 10.492, 24.329], [6.592, 9.877, 19.46], [5.872, 8.238, 20.21], [9.418, 2.846, 22.328], [7.678, 8.052, 24.284], [7.683, 10.495, 24.332], [5.929, 4.093, 23.912], [6.071, 2.902, 20.153], [7.68, 1.435, 22.807], [4.253, 10.294, 17.311], [9.153, 1.381, 18.738], [4.179, 2.799, 24.279], [4.138, 0.473, 19.187], [4.184, 6.679, 22.806], [9.431, 0.315, 22.518], [6.13, 7.158, 18.436], [4.178, 5.242, 24.337], [5.932, 3.272, 15.192], [2.424, 2.839, 22.326], [0.684, 5.239, 24.341], [9.426, 8.093, 22.326], [5.933, 0.316, 22.514], [8.062, 7.437, 16.035], [7.73, 7.138, 20.651], [0.586, 1.399, 20.723], [2.151, 3.041, 20.167], [1.72, 9.452, 19.144], [0.599, 4.133, 20.768], [5.933, 9.344, 23.904], [5.926, 2.843, 22.324], [7.66, 5.757, 18.963], [7.679, 5.244, 24.341], [9.651, 2.926, 20.214], [3.527, 4.711, 14.476], [0.674, 2.797, 24.282], [9.428, 4.094, 23.916], [7.781, 3.413, 16.08], [5.932, 5.564, 22.522], [3.0, 4.439, 19.112], [7.68, 6.682, 22.812], [5.482, 1.892, 18.531], [9.228, 7.085, 18.6], [2.434, 9.341, 23.904], [0.684, 6.676, 22.809], [5.285, 1.468, 16.328], [4.792, 5.733, 16.686], [2.44, 8.088, 22.32], [7.673, 2.801, 24.284], [4.188, 8.05, 24.277], [9.432, 5.567, 22.529], [4.258, 5.772, 18.608], [4.18, 1.43, 22.804], [3.502, 8.574, 16.375], [3.186, 7.529, 18.118], [4.138, 9.344, 20.375], [0.624, 2.857, 18.684], [0.689, 8.047, 24.276], [0.641, 7.219, 20.648], [2.432, 5.561, 22.519], [9.431, 9.346, 23.909], [7.628, 1.575, 20.7], [3.246, 10.524, 12.192], [0.682, 10.488, 24.335], [2.445, 8.015, 20.141], [0.511, 0.477, 18.831], [7.29, 5.15, 17.139], [2.429, 0.313, 22.515], [0.68, 1.429, 22.809], [2.43, 4.093, 23.912], [4.248, 1.954, 20.719], [5.933, 8.092, 22.32], [3.764, 2.655, 16.403], [8.033, 4.034, 19.87], [6.416, 5.957, 14.793], [6.351, 6.839, 16.476], [10.47, 4.964, 15.458], [0.5, 2.849, 16.979], [8.782, 1.555, 12.373], [5.429, 8.324, 15.876], [8.97, 4.839, 14.39], [8.695, 0.687, 14.024], [8.099, 0.247, 19.554], [5.149, 4.824, 15.21], [10.196, 10.474, 14.457], [5.923, 9.4, 14.452], [7.253, 1.731, 16.768], [2.77, 3.154, 15.082], [9.502, 7.903, 20.297], [3.067, 0.378, 13.869], [0.674, 1.107, 16.718], [9.626, 3.882, 16.744], [8.108, 6.432, 14.514], [4.629, 10.633, 14.726], [1.311, 3.822, 15.754], [4.863, 3.964, 11.862], [9.431, 9.598, 19.794], [5.757, 4.769, 19.539], [2.384, 1.91, 14.031], [2.447, 1.366, 18.941], [9.626, 7.633, 16.919], [2.127, 9.856, 15.295]]}, "run_times": ["melt and quench of 2 cells with the learned potential PET-MAD, 64 runs (174 atoms): 3,056 to 6,190 s each on 4 vCPUs (AMD EPYC).", "r²SCAN relaxation, 128 runs (174 atoms): 103 to 1,002 s each on 16 vCPUs (AMD EPYC, Intel Xeon).", "HSE06 single point, 4 runs (174 atoms): 357 to 930 s each on 16 vCPUs (AMD EPYC, Intel Xeon)."]}